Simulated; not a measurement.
{"formula": "Tb5Tl3", "space_group": "I4/mcm", "property": "relaxed structure and formation energy", "method": {"name": "r²SCAN", "program": "our DFT code", "known_error": "On compounds of trivalent lanthanides with 4f in the core in our tests, it missed measured volumes by 1.5% and five formation enthalpies by 0.1 eV per atom on average. Its competing phases and elements may have used any of our builds. Put on one zero, their energies agreed within 0.13 meV per atom in nine of ten, but about one magnetic run in fifty ended in another state."}, "notes": ["A learned potential took the relaxation's first steps, and DFT finished it. No distortion of lower symmetry was looked for, except any that an order of spins or orbitals brings, so the crystal may be unstable against one.", "The values with spin–orbit coupling rest on a further run, with no atom moved. All the others leave it out. In our tests on six compounds, our DFT code and VASP differed by 0.01 eV per atom on average in the coupling's effect on the formation energy. The coupling's change in the states at the Fermi level is from a coarse mesh of k-points, which in our tests left it up to 0.06 per eV per atom off.", "The hull is built from a list of measured and predicted phases of these elements, in the same method. Most of those were relaxed by a learned potential and then loosely by DFT, which in a few left the potential's cell as it was.", "The states at the Fermi level are averaged over about 0.1 eV.", "A label such as Tb1 counts that element's sites, in the structure's order.", "Tb is calculated as trivalent, with its 4f electrons held in the core, so their moment and levels are left out. Its PAW file is pslibrary's, regenerated with an added f projector that was set by agreement with VASP.", "Its values with spin–orbit coupling are our DFT code's without it, plus the changes that VASP finds in r²SCAN, since our DFT code can't add it with our PAW files that hold 4f electrons in the core."], "values": {"formation_energy_eV_per_atom": -0.423, "energy_above_hull_meV_per_atom": 34, "band_gap_eV": 0.0, "states_at_fermi_level_per_eV_per_atom": 0.61, "unenhanced_sommerfeld_coefficient_mJ_per_K2_per_mol_of_atoms": 1.43, "density_g_per_cm3": 10.04, "volume_Å3_per_atom": 29.09, "magnetic_order_without_4f_moments": "none", "formation_energy_with_spin_orbit_eV_per_atom": -0.46, "band_gap_with_spin_orbit_eV": 0.0, "states_at_fermi_level_with_spin_orbit_per_eV_per_atom": 0.62, "dimensions_of_bonding": 3, "is_polar": false, "nearest_neighbours_Å": {"Tl–Tl": 3.05, "Tb–Tl": 3.14}, "neighbours": {"Tb1": "6 Tl (4 at 3.14 and 2 at 3.58 Å) and 8 Tb at 3.71 Å", "Tb2": "5 Tl (1 at 3.17, 2 at 3.23 and 2 at 3.34 Å) and 6 Tb at 3.48 to 3.86 Å", "Tl1": "10 Tb (8 at 3.34 and 2 at 3.58 Å)", "Tl2": "1 Tl at 3.05 Å and 8 Tb (2 at 3.14, 2 at 3.17 and 4 at 3.23 Å)"}, "lowest_mixture_of_other_formulas": [{"formula": "Tb3Tl2", "space_group": "I4/mcm", "share_of_atoms": 0.938, "formation_energy_eV_per_atom": -0.487, "structure_is_by_analogy": true}, {"formula": "Tb", "share_of_atoms": 0.062}], "energy_above_that_mixture_meV_per_atom": 34}, "measured": ["Measured on Tb5Tl3 (P63/mcm): volume 28.78 Å³/atom (diffraction)."], "structure": {"cell": {"a": 8.06, "c": 14.33}, "sites": [["Tb", "4c", 0, 0, 0], ["Tb", "16l", 0.1621, 0.6621, 0.1507], ["Tl", "4a", 0, 0, 0.25], ["Tl", "8h", 0.3661, 0.8661, 0]], "relaxed_in": "r²SCAN", "before_relaxation": {"source": "a calculated one from the Materials Project", "space_group": "I4/mcm", "cell": {"a": 8.096, "c": 14.565}, "sites": [["Tb", "4c", 0, 0, 0], ["Tb", "16l", 0.1621, 0.6621, 0.151], ["Tl", "4a", 0, 0, 0.25], ["Tl", "8h", 0.3663, 0.8663, 0]]}}, "notes_on_the_results": {"notes": ["The formation energy is relative to hcp Tb (with weak ferromagnetic 5d moments in r²SCAN; another order or stacking of that metal may lie slightly lower) and hcp Tl.", "Another structure of this formula, one from the Materials Project in space group I4/mcm too but with its atoms arranged differently, lies 28 meV per atom below the crystal. That structure has a formation energy of −0.451 eV per atom and 28.5 Å³ per atom, and is listed with 16 atoms in its primitive cell. On its own mesh of k-points, that structure's gap is zero in r²SCAN.", "Formation energies here have false steps from one lanthanide to the next. The energy above the hull mostly cancels these steps. These calculations overstate the lanthanides' contraction.", "No lower state came from starting with parallel or opposed spins.", "Its lanthanide's own metal may have a lower magnetic order or stacking than we have counted, which could raise the energy above the hull slightly.", "In r²SCAN the crystal came out without moments, but a metal with much Tb can have a lower state with weak 5d moments, as the element has. Its formation energy, and any height above the hull, would then be slightly too high."]}, "run_times": {"relaxation_and_ground_state": ["The learned potential PET-OMat, first guess at the structure, which DFT may not use (16 atoms): 8 s on 4 vCPUs (AMD EPYC).", "Our DFT code, r²SCAN single point, 3 runs (16 atoms): from 17 s (5×5×5 k-mesh, light settings) to 46 s (200 k-points) on 4 vCPUs (AMD EPYC), summing to 1.7 min.", "Our DFT code, r²SCAN single point, 8 runs (16 atoms, 5×5×5 k-mesh, spin-polarised, light settings): 20 to 47 s each on 16 vCPUs (AMD EPYC), summing to 3.9 min.", "Our DFT code, r²SCAN relaxation (16 atoms, 5×5×5 k-mesh, 7 steps): 22 s on 16 vCPUs (AMD EPYC).", "Our DFT code, r²SCAN single point with band energies (16 atoms, 5×5×5 k-mesh, bands at 61 k-points): 17 s on 16 vCPUs (AMD EPYC)."]}}